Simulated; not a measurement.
{"material": "AlN with La on 16.7% of the cation sites, with the dopants in quasi-random arrangement 2, stress-free", "series": ["AlN with 8 La on cation sites, in a cell of 48 formula units, stress-free: the dopants' arrangement changes", "AlN with 8 X on cation sites, in a cell of 48 formula units, with the dopants in quasi-random arrangement 2, stress-free: the element X changes", "AlN with n La on cation sites, in a cell of 48 formula units, with the dopants in quasi-random arrangement 2, stress-free: the number n changes"], "method": "Plane-wave PAW DFT in our DFT code, with static nuclei, in a neutral periodic cell of 48 formula units, Al40La8N48. Structures were searched with the learned potential PET-MAD, which also proposed the steps, and relaxed on r²SCAN+rVV10's forces at the k-point (¼, ¼, ¼). Values in r²SCAN, PBEsol and LDA are each relaxed again in that functional, on its own lattice, and HSE06's are single points on the r²SCAN+rVV10 structures. Energies, gaps and charges are taken on four k-points that include Γ, after a search for lower electronic states, which also tries spin in the main method, and in the others if the gap is narrow. A gap is between the last filled and the first empty level there, a defect's included. The smooth cutoff is centred at 570 eV, or 510 eV in HSE06. The cell's size and c/a are free, and it keeps its hexagonal or cubic shape. The cations are in one fixed quasi-random arrangement. Coordinations are Hoppe's effective ones, with their weighted bond lengths. The layered structure is the wurtzite's own cell, relaxed with each column's mean buckling held at zero, so it needn't be a minimum. Rock salt and zinc blende have a quasi-random arrangement of their own. Two cells' levels are lined up by the mean electrostatic potential at their N atoms. There is no vibrational, surface or interface energy.", "known_errors": ["The checks against measurements give mean differences, for r²SCAN+rVV10 unless another method is named. Our marks were set beforehand. A value's is in brackets, and changes between compositions or stresses have to be within 50% of their size, with 80% going the right way.", "The lattice constant a, against AlScN and GaScN films: 0.8% off on 13 values (mark 1%); the changes are 31% off; 9 of 9 go the right way. This met our marks.", "The ratio c/a, against AlScN, AlBN, GaScN and ZnMgO films: 0.9% off on 20 values (mark 1.5%); the changes are 33% off; 12 of 12 go the right way. This met our marks.", "The HSE06 gap, against AlScN, AlBN, AlYN and ZnMgO films: 12% off on 13 values (mark 10%); the changes are 39% off; 7 of 8 go the right way. This missed our marks.", "The dopant's share past which rock salt is lower than wurtzite, against where it first appears in films: 33% off on 4 values (mark 25%). This missed our marks. It's 49% against 35 to 40% in AlScN, 37% against 58% in ZnMgO, and 19% against 30% in AlCrN.", "Other dopants weren't checked, nor the effects of vacancies or strain.", "VASP's r²SCAN+rVV10 differs by 1% on 7 energies (of 339 meV per formula unit on average).", "In undoped crystals, on 33 energies (of 350 meV per formula unit on average), the differences from the RPA are 3% for r²SCAN+rVV10, 5% for r²SCAN, 9% for PBEsol, 6% for LDA and 4% for HSE06.", "A doped cell's stress-free phases are searched twice, the second time harder. So a lower form may remain.", "Another quasi-random arrangement of the dopants changed 36 energies between phases by 5% on average, and 27 meV per formula unit at most."], "energy_over_the_wurtzite_phase_meV_per_formula_unit": {"layered hexagonal (held flat)": {"r²SCAN+rVV10": 301.0, "r²SCAN": 306.2, "PBEsol": 250.2, "LDA": 254.6, "HSE06": 293.8, "methods_agree_on_the_sign": "yes"}, "zinc blende": {"r²SCAN+rVV10": 67.6, "r²SCAN": 68.2, "PBEsol": 64.8, "LDA": 65.0, "HSE06": 73.6, "methods_agree_on_the_sign": "yes"}}, "lowest_of_these": {"r²SCAN+rVV10": "wurtzite", "r²SCAN": "wurtzite", "PBEsol": "wurtzite", "LDA": "wurtzite", "HSE06": "wurtzite"}, "changes": {"from": "AlN with La on 16.7% of the cation sites, stress-free", "the wurtzite phase's own energy, in meV per formula unit": {"r²SCAN+rVV10": 11.9, "r²SCAN": 11.3, "PBEsol": 11.5, "LDA": 12.5, "HSE06": 11.8, "methods_agree_on_the_sign": "yes"}, "the layered hexagonal (held flat) phase's energy over the wurtzite phase's, in meV per formula unit": {"r²SCAN+rVV10": -30.6, "r²SCAN": -30.7, "PBEsol": -26.8, "LDA": -28.7, "HSE06": -30.4, "methods_agree_on_the_sign": "yes"}, "the zinc blende phase's energy over the wurtzite phase's, in meV per formula unit": {"r²SCAN+rVV10": 11.7, "r²SCAN": 11.8, "PBEsol": 9.7, "LDA": 9.9, "HSE06": 11.2, "methods_agree_on_the_sign": "yes"}, "the wurtzite phase's gap, in eV": {"r²SCAN+rVV10": -0.05, "r²SCAN": -0.04, "PBEsol": 0.0, "LDA": -0.02, "HSE06": -0.05, "methods_agree_on_the_sign": "too close to tell"}, "the wurtzite phase's last filled and first empty levels, in eV": {"HSE06": [-0.01, -0.07]}}, "phases": {"wurtzite": {"search": "PET-MAD relaxed 51 starts, of which 51 kept this phase, and r²SCAN+rVV10 refined 2.", "r²SCAN+rVV10": {"a_A": 3.249, "c_A": 5.192, "c_over_a": 1.598, "mean_u": 0.3825, "least_and_most_buckling_of_a_column_A": [0.12, 0.78], "volume_per_cation_site_A3": 23.73, "by_element": {"Al": {"coordination": 3.9, "bond_A": 1.915, "bader_charge_e": 2.48}, "La": {"coordination": 4.1, "bond_A": 2.335, "bader_charge_e": 1.81}, "N": {"coordination": 3.5, "bond_A": 1.923, "bader_charge_e": -2.37}}}, "r²SCAN": {"a_A": 3.255, "c_A": 5.2}, "PBEsol": {"a_A": 3.254, "c_A": 5.186}, "LDA": {"a_A": 3.228, "c_A": 5.148}, "gap_eV": {"r²SCAN+rVV10": 2.77, "r²SCAN": 2.8, "PBEsol": 2.26, "LDA": 2.34, "HSE06": 3.57}}, "layered hexagonal (held flat)": {"r²SCAN+rVV10": {"a_A": 3.477, "c_A": 4.428, "c_over_a": 1.274, "mean_u": 0.5, "least_and_most_buckling_of_a_column_A": [0.0, 0.0], "volume_per_cation_site_A3": 23.18, "by_element": {"Al": {"coordination": 4.0, "bond_A": 1.943, "bader_charge_e": 2.49}, "La": {"coordination": 4.8, "bond_A": 2.366, "bader_charge_e": 1.81}, "N": {"coordination": 3.6, "bond_A": 1.951, "bader_charge_e": -2.38}}}, "r²SCAN": {"a_A": 3.481, "c_A": 4.445}, "PBEsol": {"a_A": 3.493, "c_A": 4.383}, "LDA": {"a_A": 3.468, "c_A": 4.338}, "gap_eV": {"r²SCAN+rVV10": 2.2, "r²SCAN": 2.24, "PBEsol": 1.78, "LDA": 1.84, "HSE06": 2.85}, "last_filled_and_first_empty_levels'_shifts_from_the_wurtzite_phase_eV": {"HSE06": [0.45, -0.27]}}, "rock salt": {"search": "PET-MAD relaxed 27 starts, of which 0 kept this phase, and r²SCAN+rVV10 refined 2.", "not_found": "In r²SCAN+rVV10 it distorted past our own limit of 0.40 Å rms. It ended 0.60 Å rms from that lattice's sites. That end lies at +371.4 meV per formula unit from the wurtzite phase."}, "zinc blende": {"search": "PET-MAD relaxed 51 starts, of which 51 kept this phase, and r²SCAN+rVV10 refined 2.", "r²SCAN+rVV10": {"a_A": 4.56, "volume_per_cation_site_A3": 23.7, "by_element": {"Al": {"coordination": 3.9, "bond_A": 1.916, "bader_charge_e": 2.48}, "La": {"coordination": 4.0, "bond_A": 2.326, "bader_charge_e": 1.77}, "N": {"coordination": 3.5, "bond_A": 1.926, "bader_charge_e": -2.36}}}, "r²SCAN": {"a_A": 4.567}, "PBEsol": {"a_A": 4.564}, "LDA": {"a_A": 4.528}, "gap_eV": {"r²SCAN+rVV10": 2.26, "r²SCAN": 2.28, "PBEsol": 1.74, "LDA": 1.83, "HSE06": 3.05}, "last_filled_and_first_empty_levels'_shifts_from_the_wurtzite_phase_eV": {"HSE06": [0.37, -0.15]}}}, "r²SCAN+rVV10_structure_of_the_wurtzite_phase": {"cell_A": [[9.746, 0.0, 0.0], [0.0, 11.254, 0.0], [0.0, 0.0, 10.384]], "fractional_positions": {"Al": "0.9953 0.0041 0.9893; 0.1491 0.2537 0.9961; 0.0140 0.1724 0.2467; 0.1563 0.4212 0.2588; 0.9907 0.9997 0.5094; 0.1595 0.2596 0.4992; 0.0077 0.1718 0.7463; 0.1508 0.4135 0.7392; 0.9855 0.4922 0.9950; 0.1488 0.7548 0.9944; 0.0014 0.6547 0.2428; 0.1657 0.9183 0.2533; 0.9909 0.5013 0.4973; 0.1480 0.7477 0.4962; 0.0043 0.6640 0.7482; 0.1548 0.9136 0.7528; 0.3317 0.1698 0.2631; 0.4892 0.2624 0.5142; 0.3194 0.1773 0.7525; 0.4974 0.4347 0.7278; 0.3212 0.6775 0.2684; 0.5055 0.9100 0.2686; 0.3171 0.5090 0.5142; 0.5085 0.7407 0.4993; 0.3218 0.6789 0.7352; 0.5064 0.9064 0.7515; 0.6800 0.9949 0.0061; 0.8480 0.2443 0.0079; 0.6648 0.1566 0.2607; 0.8371 0.4150 0.2434; 0.6737 0.9854 0.5090; 0.8429 0.2527 0.4906; 0.8440 0.4191 0.7458; 0.6889 0.5031 0.9837; 0.8501 0.7388 0.9923; 0.6779 0.6585 0.2562; 0.6770 0.5000 0.5094; 0.8373 0.7453 0.5069; 0.6816 0.6599 0.7413; 0.8370 0.9045 0.7504", "La": "0.3246 0.9998 0.0010; 0.5156 0.2645 0.9949; 0.4953 0.4258 0.2686; 0.3262 0.9994 0.4998; 0.3062 0.5100 0.9846; 0.5173 0.7368 0.9987; 0.6779 0.1635 0.7403; 0.8552 0.9128 0.2482", "N": "0.0428 0.0227 0.1669; 0.1734 0.2609 0.1885; 0.0043 0.1629 0.4339; 0.1553 0.4225 0.4460; 0.9966 0.0053 0.6932; 0.1637 0.2504 0.6808; 0.9994 0.1644 0.9330; 0.1220 0.4013 0.9186; 0.9991 0.4924 0.1838; 0.1601 0.7567 0.1864; 0.9931 0.6607 0.4316; 0.1238 0.9026 0.4289; 0.9978 0.5063 0.6820; 0.1563 0.7565 0.6782; 0.0073 0.6538 0.9368; 0.1277 0.9045 0.9270; 0.3363 0.9962 0.2453; 0.5014 0.2269 0.2145; 0.3287 0.2037 0.4393; 0.4964 0.4317 0.4924; 0.3308 0.9991 0.7317; 0.4722 0.2655 0.6954; 0.3073 0.1938 0.9286; 0.5217 0.4577 0.9117; 0.2981 0.5226 0.2156; 0.5008 0.7411 0.2295; 0.3243 0.6740 0.4543; 0.5281 0.8992 0.4463; 0.3145 0.5089 0.6992; 0.5034 0.7400 0.6909; 0.3051 0.7034 0.9121; 0.5322 0.9279 0.9261; 0.6465 0.9991 0.1893; 0.8388 0.2464 0.1977; 0.6678 0.1630 0.4576; 0.8290 0.4158 0.4306; 0.6705 0.9668 0.6864; 0.8694 0.2678 0.6706; 0.7054 0.1499 0.9626; 0.8320 0.4024 0.9349; 0.6893 0.5054 0.1702; 0.8369 0.7206 0.1756; 0.6761 0.6584 0.4439; 0.8356 0.9107 0.4699; 0.6815 0.4980 0.6871; 0.8439 0.7438 0.6895; 0.7130 0.6532 0.9166; 0.8380 0.9068 0.9495"}}, "run_times": ["one phase's search with PET-MAD, and its r²SCAN+rVV10 relaxations in our DFT code, 6 runs (96 atoms): 192 to 1,032 s each on 8 vCPUs (Intel Xeon).", "one route's r²SCAN+rVV10 relaxations and elastic bands in our DFT code, with starts and steps from PET-MAD (96 atoms): 2,084 s on 8 vCPUs (Intel Xeon).", "r²SCAN+rVV10 single points in our DFT code, with a search for lower electronic states and Bader charges (96 atoms): 578 s on 8 vCPUs (Intel Xeon).", "the phases, bands and saddle relaxed again in r²SCAN, in our DFT code, with steps from PET-MAD (96 atoms): 613 s on 8 vCPUs (Intel Xeon).", "r²SCAN single points in our DFT code, with a search for lower electronic states (96 atoms): 117 s on 8 vCPUs (Intel Xeon).", "the phases, bands and saddle relaxed again in PBEsol, in our DFT code, with steps from PET-MAD (96 atoms): 605 s on 8 vCPUs (Intel Xeon).", "PBEsol single points in our DFT code, with a search for lower electronic states (96 atoms): 89 s on 8 vCPUs (Intel Xeon).", "the phases, bands and saddle relaxed again in LDA, in our DFT code, with steps from PET-MAD (96 atoms): 499 s on 8 vCPUs (Intel Xeon).", "LDA single points in our DFT code, with a search for lower electronic states (96 atoms): 65 s on 8 vCPUs (AMD EPYC).", "HSE06 single points in our DFT code, with a search for lower electronic states (96 atoms): 1,207 s on 16 vCPUs (Intel Xeon)."]}